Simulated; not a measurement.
{"material": "amorphous Zr₇₁Hf₂₁P₈", "family": "amorphous metals", "design": {"base": "Zr", "second": "P", "second_percent": 8, "third": "Hf", "third_percent": 21, "fourth": null, "fourth_percent": 0}, "nominal_atomic_percent": {"Hf": 21.0, "P": 8.0, "Zr": 71.0}, "method": "The learned potential PET-MAD-S 1.6 cooled 6 melts of about 100 atoms (starting temperature 2400 to 2900 K) at 27 to 32 K/ps, with its pressure corrected to DFT's, to 45% of their starting temperature, and then to 300 K in a few ps. r²SCAN then relaxed each glass's atoms and volume at 0 K. So fast a quench leaves more disorder than a real glass has, and the composition may really crystallise or unmix. VASP then calculated the cells in r²SCAN at one k-point, without spin. A cell counts as relaxed if no force is over 0.15 eV/Å. For the moduli, our DFT code relaxed the atoms of each cell further, to a tolerance of 0.01 eV/Å, in r²SCAN at one k-point, at VASP's volume and with spin treated as in VASP. In the cells that gave moduli, no atom moved by more than 0.08 Å. Our DFT code then relaxed the atoms again under each of six strains, at ±1%. A cell gives no moduli if an atom then moves by over 0.15 Å. The cells that stay elastic may be stiffer than the others. A standard error from two or three cells can be far too small. One k-point is coarse for a metal, so a finer mesh could move the moduli either way. The moduli are Voigt's averages, an upper bound. Neighbours are counted within the mean of their solid-angle shells (but within 0.4 Å of the sum of their covalent radii for a pair of B or P with B, Si, P or Ge), and their means are over the atoms. The mean bond length averages each kind of bond's median. The formation energy is from the elements' crystals and molecules, whose runs had their own cutoff and k-meshes, with no correction.", "check_against_measurements": {"summary": "Against measurements on amorphous metals, this method's mean error, and its root-mean-square error in a change, were: density 3% high and 9% (31 cases); Young's modulus 9% low and 17% (58 cases, and 2 with no value). Over amorphous materials of all sorts, they were 1% high and 2% for 50 bond lengths, and 1% high and 13% for 53 coordination numbers. No formation energy or thermal conductivity was compared. Magnetisations were compared almost only for alloys rich in Fe, Co and Ni. The spins start parallel, so a dilute alloy can keep a moment here and really be no ferromagnet, as Co₄₅Y₅₅ did, with 0.12 T. Moduli for which DFT relaxed the atoms under strain, as here, weren't compared with measurements. In those that were, a learned potential proposed how the atoms shift, which relaxes them less fully, and so gives stiffer values. So this record's method is probably further below measured moduli, on average, than that comparison shows.", "properties": {"density": {"bar": "missed, with an error in a change of 9%, against a bar of 5.5% and 80% for predicting no change", "least_change_taken_as_resolved": "10%"}, "Young's modulus": {"bar": "unchecked", "least_change_taken_as_resolved": "22%"}}}, "density_g_per_cm3": {"mean": 7.848, "standard_error": 0.005, "cells": 6}, "youngs_modulus_gpa": {"mean": 70.203, "standard_error": 1.873, "cells": 3}, "mean_coordination": {"mean": 12.033, "standard_error": 0.026, "cells": 6}, "mean_bond_length_angstrom": {"mean": 3.152, "standard_error": 0.003, "cells": 6}, "formation_energy_ev_per_atom": {"mean": -0.139, "standard_error": 0.003, "cells": 6}, "reuss_lower_bound_on_youngs_modulus_gpa": 66.293, "neighbours": {"Hf": {"Hf": {"number": 2.587, "median_distance_angstrom": 3.126}, "P": {"number": 0.587, "median_distance_angstrom": 2.727}, "Zr": {"number": 8.952, "median_distance_angstrom": 3.19}}, "P": {"Hf": {"number": 1.542, "median_distance_angstrom": 2.727}, "Zr": {"number": 7.167, "median_distance_angstrom": 2.741}}, "Zr": {"Hf": {"number": 2.648, "median_distance_angstrom": 3.19}, "P": {"number": 0.808, "median_distance_angstrom": 2.741}, "Zr": {"number": 8.925, "median_distance_angstrom": 3.223}}}, "notes_on_the_results": {"remarks": ["Cell 1 gave no elastic constants. An atom moved by over 0.15 Å under a strain of 1%, which doesn't count as elastic.", "Cell 2 gave no elastic constants. An atom moved by over 0.15 Å under a strain of 1%, which doesn't count as elastic.", "Cell 5 gave no elastic constants. An atom moved by over 0.15 Å under a strain of 1%, which doesn't count as elastic."]}, "run_times": ["tight r²SCAN relaxation in our DFT code, 6 runs (100 atoms): 54 to 78 s each on 16 vCPUs (AMD EPYC, Intel Xeon).", "r²SCAN relaxations in our DFT code at a strain of each sign, 26 runs (100 atoms): 63 to 181 s each on 16 vCPUs (AMD EPYC, Intel Xeon)."]}